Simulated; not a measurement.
{"formula": "In4AsP3", "space_group": "P-43m", "property": "point defect", "of": {"defect": "O on P's site"}, "method": {"name": "r²SCAN+rVV10 supercell at one k-point, searched from several starting structures in PBEsol, corrected for its size, and set against HSE06's band edges, with the energies of the states that are stable or nearly so from a larger supercell of 96 atoms", "program": "VASP 6.6.1, with our DFT code for the band edges and the permittivity, and pydefect 0.10.1 for the correction", "known_error": "Twenty donors' levels were 0.15 eV from measured ones on average, but the seven deeper than 0.1 eV were 0.4 off and the worst 1.4; formation energies were 0.5 eV off for Schottky and Frenkel pairs, nearly all in halides, and a like calculation of neutral oxygen vacancies was 0.8 eV off; those tests had no larger supercell."}, "notes": ["Charges from +3 to −3 were calculated, in a supercell of 48 atoms whose images lie 10.3 Å apart. There, at one mean-value k-point, away from Γ, VASP relaxed 22 defect structures with PBEsol, and then, with r²SCAN+rVV10, the best at each charge that the defect held. A relaxation stops, often at its first step in the second functional, once it is predicted to gain under 4 meV more in the first or 8 meV in the second, and that gain is counted. One that runs out of steps may have up to 50 meV left. The size correction (after Kumagai and Oba) uses a static permittivity of 13.1.", "O₂ is taken as no richer than at 1000 K and 1 bar, and all else is at 0 K."], "caution": "Some of these results are doubtful; see the notes after them.", "values": {"host_band_gap_eV": 1.14, "stable_charges": [1, 0, -1], "transition_levels": [{"charges": "+1/0", "above_valence_band_eV": 0.97, "below_conduction_band_eV": 0.17}, {"charges": "0/-1", "above_valence_band_eV": 1.06, "below_conduction_band_eV": 0.08}], "formation_energy_with_fermi_level_at_valence_band_top_eV": {"+1": 0.93, "0": 1.9, "-1": 2.96}, "formation_energy_with_fermi_level_in_mid_gap_eV": 1.5, "growth_for_these_energies": {"favours_the_defect": "most", "chemical_potentials_from_elements_at_0_K_eV": {"O": -3.3, "P": -0.7}, "in_equilibrium_with": ["elemental In", "solid InAs from the Materials Project", "solid In₂O(PO₄) from the Materials Project"]}, "unpaired_electrons": {"+1": 0, "0": 1, "-1": 0}, "capture_of_a_carrier": {"charge_before": 0, "captures": "hole", "zero_phonon_line_eV": 0.97, "relaxation_energy_eV": 0.14, "mean_phonon_energy_meV": 26, "huang_rhys_factor": 5.5, "classical_barrier_to_nonradiative_capture_eV": 1.19, "emission_peak_if_radiative_eV": 0.83, "emission_width_at_300_K_eV": 0.21}}, "structure": {"cell": {"a": 5.934}, "sites": [["In", "4e", 0.2539, 0.2539, 0.2539], ["As", "1a", 0, 0, 0], ["P", "3c", 0, 0.5, 0.5]], "relaxed_in": "r²SCAN+rVV10", "starting_structure": "an ordered model of a disordered alloy, made by putting other elements into a structure from the Materials Project or the Crystallography Open Database and relaxing it with the learned potential PET-OMat"}, "ground_state": {"method": "r²SCAN+rVV10", "program": "our DFT code", "energy_above_hull_meV_per_atom": 4, "magnetic_order": "none"}, "notes_on_the_results": {"notes": ["Aligned by the mean electrostatic potential, HSE06's valence-band top lies 0.21 eV below r²SCAN+rVV10's, and its conduction-band bottom 0.13 eV above r²SCAN+rVV10's, whose gap is 0.81 eV with the supercell's settings. Unless it is said below, a deep level stays put while those edges move, so its depth changes by that edge's shift.", "With r²SCAN+rVV10, VASP also relaxed the states that are stable or nearly so in a larger supercell, of 96 atoms whose images lie 14.5 Å apart, and corrected them likewise. That changed their energies by +0.02 eV at +1, −0.10 eV at 0 and −0.09 eV at −1. The results include those changes, while the structures, the relaxation that follows a capture and any other state's energy are the first cell's. Counting from the valence-band top, the first cell alone gave (+1/−1) at 1.07 eV.", "At a charge of +1, it has 4 In at 2.33 Å, where P had 4 In at 2.56 Å. At a charge of 0, with one unpaired electron and 42% of the atoms' spin on four In, it has 4 In at 2.29 Å, where P had 4 In at 2.56 Å. At a charge of −1, it has 4 In at 2.15 to 2.50 Å, where P had 4 In at 2.56 Å, and lies 0.6 Å off the site.", "These energies put the crystal 4 meV per atom above its competing phases of other formulas, which is within the functional's error, so it is taken as level with them, which narrows the chemical potentials' range or fixes them.", "At a charge of 0 the defect can capture a hole from the valence-band top, which frees 0.97 eV. The atoms then move, by 1.6 amu^½ Å in mass-weighted distance, and give 0.14 eV to phonons, so the emission peaks at 0.83 eV. Of that relaxation, 0.04 eV is the correction for the cell's size, mostly for the ions' polarisation beyond it. The motion and its forces are only those within the cell. By the forces that set off that motion, the phonons' mean energy is 26 meV, and so the Huang–Rhys factor is 5.5. That makes the band 0.14 eV wide at half its height in the cold, and 0.21 eV at 300 K. The two states' parabolas cross 1.2 eV up, which is the classical barrier to capture without light. Any error in HSE06's gap passes into these energies. Stiff modes rule the phonons' mean energy, so the Huang–Rhys factor is a lower bound. In our tests in GaN, this method's emission peaks were 0.15 to 0.9 eV too low.", "With the Fermi level at the valence-band top, the formation energy is 3.34 eV at a charge of +3, 3.39 eV at +2, 5.51 eV at −2 and 7.53 eV at −3. By these runs those charges are never stable, and in a larger cell the defect may not keep them.", "The level (0/−1) lies inside r²SCAN's own conduction band, and would leave the gap if it moved with that edge to HSE06's. The level (0/−1) lies so near the conduction-band bottom that the charge −1 may not be stable. The charge 0 is stable by only 0.04 eV, which is within this method's error, so it may not be stable at all. Only the nearest neighbours are listed, so longer bonds may be left out.", "The remaining notes are on the crystal's structure and ground state.", "At its size, the gap in r²SCAN+rVV10 is typically 20 to 40% too narrow, by our tests, and can be under half the real one."]}, "run_times": {"this_property": ["Our DFT code, r²SCAN single point, 2 runs (8 atoms): 5 s (54 k-points) and 9 s (256 k-points) on 4 vCPUs (AMD EPYC).", "Our DFT code, r²SCAN single point with band energies, 3 runs (8 atoms): from 7 s (108 k-points, bands at 3 k-points) to 14 s (108 k-points, bands at 51 k-points) on 4 vCPUs (AMD EPYC), summing to 28 s.", "Our DFT code, HSE06 single point (8 atoms, 5×5×5 k-mesh): 20 s on 16 vCPUs (AMD EPYC).", "Our DFT code, r²SCAN DFPT Γ-point phonons, permittivity and Born charges with their ground state (8 atoms, 108 k-points, 108-point k-mesh for the density and further k-points of its own for the field's response): 34 s on 16 vCPUs (AMD EPYC).", "pydefect, finite-size charge corrections, 29 runs: 2 to 3 s each on 4 vCPUs, summing to 76 s.", "Its runs, timed or not, include those on the perfect crystal, and any on an element, but not those behind its hull of competing phases."]}}